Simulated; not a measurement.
{"formula": "MgWTe3O12", "space_group": "P2", "property": "elastic stiffness", "method": {"name": "r²SCAN, from the stresses under small strains with the atoms relaxed, at 0 K", "program": "dft", "known_error": "In our tests of r²SCAN on semiconductors and insulators without moments, the bulk modulus was typically 6% from the measured one (167 crystals), and the shear modulus 4%, mostly too high (57)."}, "notes": ["The values leave out spin–orbit coupling.", "The remaining notes are on the crystal's structure and ground state.", "The gap in r²SCAN is typically 20 to 30% too narrow, by our tests."], "caution": "Some of these results are doubtful; see the notes after them.", "values": {"bulk_modulus_GPa": null, "shear_modulus_GPa": null, "young_modulus_GPa": null, "poisson_ratio": null, "elastically_stable": null, "elastic_constants_GPa": null, "density_g_per_cm3": 5.63}, "structure": {"cell": {"a": 5.155, "b": 8.634, "c": 5.193, "beta": 92.36}, "sites": [["Mg", "1a", 0, -0.0049, 0], ["W", "1c", 0.5, 0.6981, 0], ["Te", "1a", 0, 0.3967, 0], ["Te", "1b", 0, 0.2139, 0.5], ["Te", "1d", 0.5, 0.8968, 0.5], ["O", "2e", 0.1889, 0.3797, 0.6889], ["O", "2e", 0.1889, 0.0603, 0.6823], ["O", "2e", 0.2059, 0.2313, 0.1878], ["O", "2e", 0.2538, 0.5462, 0.1042], ["O", "2e", 0.2803, 0.8558, 0.1512], ["O", "2e", 0.3141, 0.731, 0.6826]], "relaxed_in": "r²SCAN", "starting_structure": "a calculated one from the Materials Project"}, "ground_state": {"method": "r²SCAN", "program": "dft", "energy_above_hull_meV_per_atom": 123, "magnetic_order": "none"}, "notes_on_the_results": {"notes": ["A strain of about 1% moves atoms by up to 0.38 Å, and that cell ends about 13 meV per atom below the relaxed crystal. So the crystal is unstable, or only a small barrier keeps it from a lower structure, and there are no reliable elastic constants. Atoms of the site O5, counting that element's sites in the structure's order, move furthest, one of them roughly along [1−12], under the strain ε₂ = +1%, ε₄ = −1.5% (x along a and y in the plane of a and b).", "A linear fit to the stresses all the same gives, in GPa, C₁₁ = 71.6, C₁₂ = 58.1, C₁₃ = 53.5, C₂₂ = 161, C₂₃ = 80.1, C₃₃ = 209, C₄₄ = −74.5, C₅₅ = 26.6, C₆₆ = −12.6, C₁₅ = −6.9, C₂₅ = −6.1, C₃₅ = −6.4, C₄₆ = −86.8 (atoms relaxed under strains of about 1%, x along a and y in the plane of a and b). By those the crystal would be mechanically unstable, but such a fit can't show that it is. These numbers may be far off, and don't count as results.", "That fit includes the lower structure's stress, so its numbers aren't this crystal's.", "The remaining notes are on the crystal's structure and ground state.", "Another structure of this formula, one from the Materials Project in space group P2 too but with its atoms arranged differently, lies 11 meV per atom below the crystal."]}, "run_times": {"this_property": ["r²SCAN relaxation in a fixed cell for the elastic constants, 8 runs (17 atoms, 90 k-points): from 17 s (7 steps) to 2.4 min (14 steps) on 16 vCPUs, summing to 9.9 min."]}}